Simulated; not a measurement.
{"formula": "Rb2P3", "space_group": "Fmmm", "property": "Seebeck coefficient against doping and temperature", "of": {"carriers": "holes"}, "method": {"name": "Boltzmann equation at a constant relaxation time, on HSE06's bands with spin–orbit coupling", "program": "The DFT code and BoltzTraP2 26.3.1", "known_error": "In our tests on 16 doped crystals with gaps under 1 eV in r²SCAN, it missed 66 measured coefficients by 20 μV/K in the median, and nine in ten by under 70. Our tests had bands that were fitted to HSE06's levels at fewer k-points."}, "notes": ["Each mass is that of one parabolic band with as many holes and the same conductivity or Seebeck coefficient.", "The values without an axis are for grains of all orientations side by side.", "While one sign of carrier conducts, the coefficient depends on how the relaxation time changes with energy, and not on its length. The second set of values has scattering in proportion to the density of states, which in doped crystals missed measurements by more, nearly always falling short, and sometimes had the wrong sign.", "The highest power factor is sought among the dopings of 10¹⁷ to 10²¹ per cm³ that give the coefficient the carriers' own sign, and leave the Fermi level within 0.5 eV of the gap.", "Doping only moves the Fermi level in the static crystal's bands, which is crude at 10²¹ per cm³. Phonon drag and polarons are left out, and whether the crystal can be so doped or so heated isn't calculated."], "caution": "The crystal's structure or ground state is in some doubt; see the notes after the results.", "structure": {"cell": {"a": 8.931, "b": 9.609, "c": 14.53}, "sites": [["Rb", "8f", 0.25, 0.25, 0.25], ["Rb", "8h", 0, 0.22, 0], ["P", "8i", 0, 0, 0.3508], ["P", "16n", 0.2083, 0, 0.4259]], "relaxed_in": "r²SCAN+rVV10", "starting_structure": "a measured one from the Crystallography Open Database"}, "values": {"net_doping_per_cm3": [1e+18, 1e+19, 1e+20, 1e+21], "seebeck_coefficient_microvolt_per_K": {"300 K": [467, 273, 108, 30], "600 K": [565, 368, 184, 59], "900 K": [626, 429, 239, 87]}, "seebeck_coefficient_with_scattering_by_density_of_states_microvolt_per_K": {"300 K": [415, 222, 63, -2], "600 K": [501, 305, 121, -5], "900 K": [555, 358, 167, 11]}, "seebeck_coefficient_by_axis_microvolt_per_K": {"a": {"300 K": [472, 278, 115, 32], "600 K": [578, 381, 198, 59], "900 K": [638, 442, 251, 89]}, "b": {"300 K": [467, 272, 108, 33], "600 K": [565, 368, 185, 67], "900 K": [628, 431, 241, 92]}, "c": {"300 K": [462, 268, 100, 2], "600 K": [546, 349, 161, 20], "900 K": [594, 400, 207, 55]}}, "conductivity_over_relaxation_time_1e18_per_ohm_m_s": {"300 K": [0.035, 0.35, 3.2, 20], "600 K": [0.031, 0.3, 2.8, 18], "900 K": [0.025, 0.25, 2.3, 15]}, "conductivity_over_relaxation_time_by_axis_1e18_per_ohm_m_s": {"a": {"300 K": [0.028, 0.28, 2.6, 21], "600 K": [0.026, 0.25, 2.5, 18], "900 K": [0.022, 0.22, 2.1, 15]}, "b": {"300 K": [0.058, 0.57, 5.2, 32], "600 K": [0.05, 0.49, 4.6, 29], "900 K": [0.041, 0.4, 3.8, 25]}, "c": {"300 K": [0.02, 0.2, 1.8, 5.6], "600 K": [0.016, 0.16, 1.4, 5.3], "900 K": [0.012, 0.12, 1.0, 4.7]}}, "undoped_seebeck_coefficient_microvolt_per_K": {"600 K": -27, "900 K": 64}, "undoped_seebeck_coefficient_with_scattering_by_density_of_states_microvolt_per_K": {"600 K": -23, "900 K": 156}, "undoped_seebeck_coefficient_by_axis_microvolt_per_K": {"a": {"600 K": 236, "900 K": 166}, "b": {"600 K": 503, "900 K": 396}, "c": {"600 K": -730, "900 K": -457}}, "undoped_conductivity_over_relaxation_time_1e18_per_ohm_m_s": {"600 K": 8.6e-06, "900 K": 0.0013}, "undoped_conductivity_over_relaxation_time_by_axis_1e18_per_ohm_m_s": {"a": {"600 K": 6e-06, "900 K": 0.001}, "b": {"600 K": 1e-05, "900 K": 0.0016}, "c": {"600 K": 9.8e-06, "900 K": 0.0012}}, "undoped_carriers_of_each_sign_per_cm3": {"600 K": 140000000000000.0, "900 K": 2.8e+16}, "fermi_level_below_the_valence_band_top_eV": {"300 K": [-0.08, -0.01, 0.08, 0.31], "600 K": [-0.21, -0.09, 0.05, 0.29], "900 K": [-0.38, -0.2, -0.01, 0.25]}, "conductivity_mass_in_electron_masses": {"300 K": [0.8, 0.8, 0.88, 1.4], "600 K": [0.92, 0.93, 1.0, 1.6], "900 K": [1.1, 1.1, 1.2, 1.9]}, "seebeck_mass_in_electron_masses": {"300 K": [0.82, 0.82, 0.85, 0.99], "600 K": [0.87, 0.88, 0.9, 1.0], "900 K": [0.94, 0.94, 0.96, 1.0]}, "highest_power_factor_over_relaxation_time_1e10_W_per_m_K2_s": {"300 K": 3.8, "600 K": 10, "900 K": 16}, "doping_at_that_power_factor_per_cm3": {"300 K": 6e+19, "600 K": 2e+20, "900 K": 3e+20}, "seebeck_coefficient_at_that_power_factor_microvolt_per_K": {"300 K": 138, "600 K": 143, "900 K": 160}, "gap_of_these_bands_eV": 1.35}, "ground_state": {"method": "r²SCAN+rVV10", "program": "dft", "energy_above_hull_meV_per_atom": 0, "magnetic_order": "none"}, "notes_on_the_results": {"notes": ["HSE06's levels were calculated at every k-point. A rough fit to them, from r²SCAN's bands, served only to choose the first of those k-points.", "The bands have a gap of 1.35 eV, against a gap of 0.97 eV in r²SCAN with spin–orbit coupling.", "Within 0.3 eV of their top, the valence bands have maxima at the zone-boundary point k = (0, 1, 0) (one valley). Here k is in the reciprocal axes of the conventional cell. Valleys with a barrier of under 15 meV between them count as one. Where two bands cross, the interpolation can make the crossing look like a valley.", "The sums count the calculated bands' states within 1.2 eV of the band edges, with BoltzTraP2's limit on the Fermi function's argument (fd._FD_XMAX) set to 60. For the second set, our script finds the mean squared velocity at each energy in bins of 0.005 meV, on up to eight randomly shifted k-meshes.", "BoltzTraP2 interpolated the bands from 136 k-points that symmetry leaves distinct, and misses further points near the edges by about 2 meV. As a check, the sums were repeated with those further points in the interpolation, with other random shifts. That changes the given tables of Seebeck coefficients and conductivities by 2% or less, with a coefficient's size taken as at least 86 μV/K and at most 500.", "The undoped values hang on the gap, and the coefficient above all on the assumption that electrons and holes have the same relaxation time. At 600 and 900 K they hold only for a perfect crystal, since a real one's defects can outnumber so few carriers. At 300 K so few carriers cross the gap that they aren't given.", "The remaining notes are on the crystal's structure and ground state.", "At its size, the gap in r²SCAN+rVV10 is typically 20 to 40% too narrow, by our tests, and can be under half the real one."]}, "run_times": {"this_property": ["r²SCAN single point, 2 runs (10 atoms): 9 s (32 k-points) and 14 s (147 k-points) on 4 vCPUs (AMD EPYC).", "r²SCAN single point with band energies, 2 runs (10 atoms, 32 k-points): 5 s (bands at 19 k-points) and 14 s (bands at 65 k-points) on 4 vCPUs (AMD EPYC).", "r²SCAN+SOC single point with band energies, 6 runs (10 atoms, 32 k-points): from 7 s (bands at 8 k-points) to 19 s (bands at 82 k-points) on 16 vCPUs (Intel Xeon), summing to 68 s.", "Gaussian-process model of a hybrid's correction to the bands, 4 runs: 1 s each on 4 vCPUs, summing to 4 s.", "HSE06+SOC single point with band energies, 3 runs (10 atoms, 3×3×3 k-mesh, light settings): from 72 s (bands at 18 k-points) to 74 s (bands at 14 k-points) on 16 vCPUs (Intel Xeon), summing to 3.6 min.", "HSE06+SOC single point with band energies, 3 runs (10 atoms, 3×3×3 k-mesh, light settings): from 75 s (bands at 5 k-points) to 20 min (bands at 93 k-points) on 16 vCPUs (Intel Xeon), summing to 39 min.", "BoltzTraP2, band interpolation and Boltzmann transport, 2 runs (10 atoms, 6 bands): 9 s (160 irreducible k-points) and 11 s (136 irreducible k-points) on 4 vCPUs (AMD EPYC).", "BoltzTraP2, band interpolation and search for valleys (10 atoms, 6 bands, 136 irreducible k-points): 3 s on 4 vCPUs (AMD EPYC).", "Together these used 12 vCPU-hours."]}}